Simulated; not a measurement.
{"formula": "Sr2PtZn", "space_group": "P2_1/m", "property": "electric field gradients and quadrupole couplings", "method": {"name": "r²SCAN", "program": "dft", "known_error": "These runs use's own PAW data, which differ from the ground state's."}, "notes": ["The gradients are for atoms at rest. Vzz is the tensor's principal value of largest size. A coupling is the size of eQVzz/h, for the isotope's tabulated quadrupole moment Q (Stone, IAEA, INDC(NDS)-0833, 2021). A site's number counts its element's sites in the structure's order.", "Spin–orbit coupling is left out, which can move the gradients at and beside Pt. In our tests it moved some heavy elements' by next to nothing, and Bi's in Bi₂Se₃ by over half.", "We haven't compared a gradient at Pt with measurement, so the known error doesn't cover it."], "caution": "Some of these results are doubtful; see the notes after them.", "structure": {"cell": {"a": 6.184, "b": 4.428, "c": 8.837, "beta": 108.94}, "sites": [["Sr", "2e", 0.1992, 0.25, 0.4242], ["Sr", "2e", 0.724, 0.25, 0.934], ["Pt", "2e", 0.1693, 0.25, 0.7777], ["Zn", "2e", 0.659, 0.25, 0.2766]], "relaxed_in": "r²SCAN", "starting_structure": "a guess, made by putting other elements into another crystal's structure, and relaxing or resizing it with learned potentials"}, "values": {"sites": {"Sr1": {"Vzz_1e21_V_per_m2": -3.2, "asymmetry": 0.54, "isotope": "87Sr", "quadrupole_coupling_size_MHz": 23.6, "highest_NQR_line_MHz": 3.84}, "Sr2": {"Vzz_1e21_V_per_m2": -2.24, "asymmetry": 0.65, "isotope": "87Sr", "quadrupole_coupling_size_MHz": 16.5, "highest_NQR_line_MHz": 2.66}, "Pt": {"Vzz_1e21_V_per_m2": 12.1, "asymmetry": 0.81, "Vzz_axis": "at 88° to its shortest bond (to Zn)"}, "Zn": {"Vzz_1e21_V_per_m2": 6.77, "asymmetry": 0.72, "isotope": "67Zn", "quadrupole_coupling_size_MHz": 20.0, "highest_NQR_line_MHz": 5.54}}}, "ground_state": {"method": "r²SCAN", "program": "dft", "energy_above_hull_meV_per_atom": 0, "magnetic_order": "none"}, "notes_on_the_results": {"notes": ["By Löwdin's projections in the DFT code, Pt's d orbitals hold 9.26 electrons, and dxy + dx²−y² − (dxz + dyz)/2 − dz² is −0.01, with z along the axis of Vzz. These counts move charge from anions to cations, so they compare only between sites with like neighbours, and to about 0.03 electron. A positive imbalance makes Vzz more positive, but uneven p orbitals, which aren't counted, often outweigh it.", "The gradient at Pt is what is left of large parts that cancel.", "At Sr1, Sr2 and Zn, a coarser mesh of k-points may change the gradient by up to a quarter, or by 0.04 × 10²¹ V/m² where it is small.", "Where the asymmetry is near 1, Vzz's sign and axis say little.", "The remaining notes are on the crystal's structure and ground state.", "Learned potentials relaxed some other structures of this formula and put them higher, and DFT didn't calculate them, so one may still be lower."]}, "run_times": {"this_property": ["r²SCAN single point with electric field gradients (8 atoms, 1,764 k-points): 61 s on 16 vCPUs (Intel Xeon).", "r²SCAN single point with electric field gradients on a coarser k-mesh as a check (8 atoms, 864 k-points): 65 s on 4 vCPUs (Intel Xeon).", "r²SCAN single point (8 atoms, 378 k-points): 12 s on 16 vCPUs (AMD EPYC).", "Together these used 24 vCPU-minutes."]}}